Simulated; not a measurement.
{"formula": "AlSb", "crystal": "AlSb", "space_group": "F-43m", "property": "how much a point defect lowers the lattice thermal conductivity", "of": {"defect": "S on Sb's site", "site": "4c (0.25, 0.25, 0.25)", "charge": 1, "unpaired_electrons": 0, "guest's_distance_from_that_site_in_r²SCAN_Å": 0.01, "masses_amu": {"S": 32.1, "Sb": 121.8}, "1e20_per_cm3_as_percent_of_the_atoms": 0.3}, "series": ["Defects on Sb's site in AlSb, at a charge of +1, as scatterers of heat", "S on Sb's site in AlSb, at each charge, as a scatterer of heat", "S on Sb's site in different crystals, at a charge of +1, as a scatterer of heat"], "method": {"programs": "VASP 6.6.1 for the forces, phono3py 4.13 for three-phonon scattering and the Boltzmann equation, FourPhonon 1.3 for four-phonon scattering, and our own scripts for the sum over the three lowest branches, isotope scattering (by Tamura's formula), relaxations, force constants and T-matrix", "steps": ["The defect's spin and starting structure were taken from a separate search of ours in VASP, among several structures. By that search's energies in r²SCAN+rVV10, set against HSE06's band edges, this is its stable charge for Fermi levels from 0 to 1.44 eV above the valence-band top, in a gap of 1.76 eV.", "It was relaxed in r²SCAN in supercells of 64 and 216 sites, and from r²SCAN's structure in HSE06 and in PBEsol in 64, each at that method's own lattice constants, in a uniform background charge. Since one k-point can distort a defect in the small supercell, r²SCAN relaxed it there with 4 symmetric ones, and the force that one alone then leaves was taken out of the other two methods' relaxations. Its distances and stretching constants are given for the large supercell in r²SCAN, and for the small one in the other two.", "In each of those, force constants were calculated for the guest and its first neighbours, and for any far-moved or spin-bearing atoms and their neighbours, by moves of ±0.02 Å, with symmetry used for equivalent atoms. In r²SCAN's small supercell that was done for the nearest 17 atoms, out to about the second neighbours, and every method takes the outer ones' part from there. HSE06 and PBEsol take the change from the small supercell to the large one from r²SCAN. Further out, to about 12 Å, the change in the force constants comes from the defect's strain and the pure crystal's third-order constants.", "Each phonon's rate of scattering is the T-matrix's, which holds to all orders for one defect in an endless crystal (after Mingo and others, 2010). It's averaged over the defect's orientations, multiplied by the concentration, and added to the phonon's other rates. A rate that is given for a frequency is a weighted mean over the phonons within about 12% of it, each scaled to it as the fourth power (or within about 20% and as the square, for the pure crystal's). So near a sharp resonance it can be far from the rate at that very frequency. Mass and bonds interfere, so their separate parts don't add up to the whole. A resonance here is a frequency at which one scattering channel's phase shift rises through an odd multiple of π/2, where that channel scatters as strongly as it can. It may be sharp or very broad, and is counted only if the shift goes on by at least 0.1π before it falls back. The shifts are found with the crystal's spectrum smoothed over about 0.2% of its highest frequency, so a resonance that needs a sharper feature of that spectrum, such as a flat band's edge, isn't counted. In 200 tests on coarser grids of frequencies and wavevectors, 96% gave the same result within 3%. In the others the lowest resonance moved by up to 60%, or was found on only one grid.", "The pure crystal was relaxed in each method, at 0 K and with no thermal expansion. HSE06's was relaxed in r²SCAN with the hybrid's change in the forces and stress added, as found in a supercell of 64 atoms.", "Its harmonic force constants come from moving each atom by ±0.02 Å, in r²SCAN in a supercell of 216 atoms. HSE06's and PBEsol's are those, plus the method's own difference from r²SCAN in 64 atoms. Each supercell has one k-point, away from Γ, and a cutoff of 420 eV. The dipoles' long-range part has VASP's Born charges in PBEsol, and the electronic permittivity in r²SCAN from our DFT code. It's multiplied by 1.05 in HSE06 and 0.91 in PBEsol, as fitted to their distant force constants.", "Its third- and fourth-order constants were fitted to the forces in small, randomly shaken supercells, in r²SCAN and in PBEsol. HSE06 has no fit of its own. It takes r²SCAN's, with the third order multiplied by 1.04, the ratio of the two methods' cubic forces in one shaken supercell.", "The conductivity is the lattice's alone, with three-phonon, four-phonon and natural isotope scattering, and is a mean over directions unless one is named. Relaxation times were summed over a mesh of 29,791 wavevectors, except in the three lowest branches, which our own script summed over 6,000 distinct ones that crowd towards Γ. There the three- and four-phonon rates are interpolated, with the three-phonon ones near Γ calculated on meshes two and four times as fine. For longer waves than were calculated, both are taken to fall as the square of the frequency. What the full solution of the Boltzmann equation adds to the relaxation times' result was taken from a mesh of 9,261 wavevectors, and the tunnelling between branches was added."], "known_error": "This method missed our pass mark against measurements at 300 K. For 11 impurities that give few free carriers, r²SCAN's added thermal resistivity is typically off by a factor of 1.6, either way, where the mark was 1.5. The worst three are off by 2.5 to 3, and the conductivity itself typically by 22%. Of 21 pairs of their samples that differ clearly, 15 are in the right order. A twelfth impurity gave no result. It's much worse for dopants that give free carriers. For five in Si, 3C-SiC and GaN, the measured added resistivity is typically four times r²SCAN's, and can be far more, probably because the carriers' own scattering is left out. So these values aren't those of a crystal with that many free carriers. The change in the force constants is cut off beyond the nearest atoms, in every method alike. Against r²SCAN's own forces for a frozen sound wave, on ten dopants, that put the bonds' part of the scattering off by about 10% in the middle of the acoustic band, and by a typical factor of 1.5 (2.7 at worst) at the lowest frequencies tested, either way. Against published calculations of 12 defects, r²SCAN's added resistivity is within 40% for nine. For three shallow dopants it's about two to four times smaller than theirs, which we haven't explained."}, "results": {"r²SCAN": {"mean_conductivity_at_300_K_without_free_carriers_W_per_m_K": {"pure": 62.6, "1e17 per cm³": 62.4, "1e18 per cm³": 60.8, "1e19 per cm³": 51.5, "1e20 per cm³": 30.9, "1e21 per cm³": 12.5}, "defects_per_cm3_that_lower_it_by": {"a tenth": 4.4e+18, "half": 9.6e+19}, "with_1e20_defects_per_cm3": {"fall_at_300_K_percent": 51, "added_thermal_resistivity_at_300_K_m_K_per_kW": 16, "conductivity_at_300_K_with_part_of_the_scattering_W_per_m_K": {"the change of mass alone": 33.9, "the change of the bonds alone": 39.4}, "other_conductivities_W_per_m_K": {"at 200 K": {"pure": 104, "with_defects": 43.6}, "at 400 K": {"pure": 42.9, "with_defects": 24.1}, "at 600 K": {"pure": 25.1, "with_defects": 16.7}, "with boundaries that limit free paths to 20 nm, at 300 K": {"pure": 6.33, "with_defects": 4.59}, "with boundaries that limit free paths to 100 nm, at 300 K": {"pure": 17.9, "with_defects": 9.78}, "with boundaries that limit free paths to 1000 nm, at 300 K": {"pure": 42.6, "with_defects": 19.4}}, "below_which_half_of_the_heat_is_carried_by_relaxation_times_at_300_K": {"frequency_THz": {"pure": 1.9}, "free_path_nm": {"pure": 350}}, "mean_scattering_rates_of_phonons_at_300_K_per_ns": {"0.5 THz": {"by_the_defects": 0.037, "by_their_mass_alone": 0.035, "by_their_bonds_alone": 0.0031, "in_the_pure_crystal": 1.5}, "1 THz": {"by_the_defects": 0.63, "by_their_mass_alone": 0.58, "by_their_bonds_alone": 0.086, "in_the_pure_crystal": 2.8}, "1.5 THz": {"by_the_defects": 5.1, "by_their_mass_alone": 3.7, "by_their_bonds_alone": 1.5, "in_the_pure_crystal": 8.6}, "2 THz": {"by_the_defects": 26, "by_their_mass_alone": 15, "by_their_bonds_alone": 15, "in_the_pure_crystal": 19}, "3 THz": {"by_the_defects": 81, "by_their_mass_alone": 75, "by_their_bonds_alone": 44, "in_the_pure_crystal": 14}}}, "lowest_resonance": "none up to 3.7 THz, below which over 90% of the pure crystal's heat is carried", "the_guest's_neighbours": [{"to": "4 Al", "distance_Å": 2.54, "stretching_constant_eV_per_Å2": 1.2}], "Sb's_neighbours_in_the_pure_crystal": [{"to": "4 Al", "distance_Å": 2.68, "stretching_constant_eV_per_Å2": 5.0}], "principal_stiffnesses_against_moving_that_atom_alone_eV_per_Å2": {"S": [5.2, 5.2, 5.2], "Sb in the pure crystal": [9.1, 9.1, 9.1]}}, "PBEsol": {"mean_conductivity_at_300_K_without_free_carriers_W_per_m_K": {"pure": 40.7, "1e17 per cm³": 40.6, "1e18 per cm³": 40.2, "1e19 per cm³": 37.2, "1e20 per cm³": 25.8, "1e21 per cm³": 11.1}, "defects_per_cm3_that_lower_it_by": {"a tenth": 1.2e+19, "half": 2.2e+20}, "with_1e20_defects_per_cm3": {"fall_at_300_K_percent": 37, "added_thermal_resistivity_at_300_K_m_K_per_kW": 14, "conductivity_at_300_K_with_part_of_the_scattering_W_per_m_K": {"the change of mass alone": 28.0, "the change of the bonds alone": 31.8}, "other_conductivities_W_per_m_K": {"at 200 K": {"pure": 68.7, "with_defects": 37.5}, "at 400 K": {"pure": 28.0, "with_defects": 19.5}, "at 600 K": {"pure": 16.6, "with_defects": 12.9}, "with boundaries that limit free paths to 20 nm, at 300 K": {"pure": 5.02, "with_defects": 3.79}, "with boundaries that limit free paths to 100 nm, at 300 K": {"pure": 12.2, "with_defects": 7.65}, "with boundaries that limit free paths to 1000 nm, at 300 K": {"pure": 25.9, "with_defects": 15.4}}, "below_which_half_of_the_heat_is_carried_by_relaxation_times_at_300_K": {"frequency_THz": {"pure": 1.3}, "free_path_nm": {"pure": 400}}, "mean_scattering_rates_of_phonons_at_300_K_per_ns": {"0.5 THz": {"by_the_defects": 0.045, "by_their_mass_alone": 0.043, "by_their_bonds_alone": 0.0033, "in_the_pure_crystal": 1.7}, "1 THz": {"by_the_defects": 0.83, "by_their_mass_alone": 0.73, "by_their_bonds_alone": 0.15, "in_the_pure_crystal": 3.1}, "1.5 THz": {"by_the_defects": 11, "by_their_mass_alone": 6.5, "by_their_bonds_alone": 5.3, "in_the_pure_crystal": 17}, "2 THz": {"by_the_defects": 59, "by_their_mass_alone": 29, "by_their_bonds_alone": 45, "in_the_pure_crystal": 35}, "3 THz": {"by_the_defects": 120, "by_their_mass_alone": 99, "by_their_bonds_alone": 58, "in_the_pure_crystal": 35}}}, "lowest_resonance": {"frequency_THz": 2.8}, "the_guest's_neighbours": [{"to": "4 Al", "distance_Å": 2.53, "stretching_constant_eV_per_Å2": 1.4}], "Sb's_neighbours_in_the_pure_crystal": [{"to": "4 Al", "distance_Å": 2.67, "stretching_constant_eV_per_Å2": 5.0}], "principal_stiffnesses_against_moving_that_atom_alone_eV_per_Å2": {"S": [5.1, 5.1, 5.1], "Sb in the pure crystal": [8.7, 8.7, 8.7]}}}, "structure": {"host": {"cell_in_Å": {"r²SCAN": {"a": 6.184}, "PBEsol": {"a": 6.169}}, "sites_in_r²SCAN": [["Al", "4a", 0.0, 0.0, 0.0], ["Sb", "4c", 0.25, 0.25, 0.25]], "starting_structure": "a measured one from the Crystallography Open Database"}, "the_guest's_place_in_r²SCAN_as_fractions_of_the_cell": [0.25, 0.251, 0.25], "nearby_atoms_in_r²SCAN_in_Å_from_the_guest_with_x_along_a_and_y_in_the_plane_of_a_and_b": [["S", 0.0, 0.0, 0.0], ["Al", -1.46, -1.47, -1.46], ["Al", -1.46, 1.46, 1.46], ["Al", 1.46, 1.46, -1.46], ["Al", 1.46, -1.47, 1.47], ["Sb", 3.04, 3.04, 0.02], ["Sb", -3.04, 3.04, -0.02], ["Sb", 0.02, 3.04, 3.05], ["Sb", -3.04, -3.05, 0.02], ["Sb", -3.05, 0.01, -3.05], ["Sb", -0.02, 3.05, -3.05], ["Sb", 3.05, 0.01, 3.05], ["Sb", -0.02, -3.05, 3.05], ["Sb", 3.04, -3.05, -0.01], ["Sb", 0.02, -3.05, -3.04], ["Sb", 3.05, -0.01, -3.05], ["Sb", -3.05, -0.02, 3.05]]}, "notes": {"on all the methods": ["These values are for this defect alone, spread at random, with no clusters or precipitates. The higher concentrations may be far more than the crystal can dissolve.", "A charged defect comes with free carriers or with other defects that balance its charge, and their own scattering is left out, as is any heat that carriers conduct. For a shallow dopant, the free carriers can scatter more than the dopant does.", "The charge's pull on the ions is included only within the supercell. In 16 tests in r²SCAN, carrying it on to 11 Å by Coulomb's law typically raised the added resistivity by about 10% (from −4 to +21%), so it's probably a little low here, unless other charges screen that pull. The rates at the lowest frequencies typically rose by half, and at most nearly threefold, while some others fell. In 56 more tests it moved the lowest resonance by over 10% in about a tenth, and at most by a factor of two.", "Spin–orbit coupling is left out.", "In r²SCAN, the added resistivity at 1e20 per cm³ changes by 0.79% without the finest mesh of wavevectors, by relaxation times, and by 2.4% if the second neighbours' own force constants come from the strain alone.", "The pure crystal's own force constants and scattering rates were calculated once beforehand, in 218 core-hours, which the runs below leave out.", "VASP prints its BRMIX warning once in a charged cell's first, rough run, since that starts from neutral atoms' density. That one is harmless."], "on PBEsol": ["Left free, it lost some of the symmetry of r²SCAN's structure in the small supercell, but gained only 3 meV by that. The single k-point lacks that symmetry too and is the likely cause, so it was relaxed again with the symmetry held, and that is the structure used."]}, "run_times": ["r²SCAN relaxation in VASP, 10 runs (64 to 216 atoms): 536 to 1,895 s each on 32 vCPUs (AMD EPYC, Intel Xeon).", "r²SCAN relaxation in VASP (64 atoms): 71 s on 16 vCPUs (AMD EPYC).", "r²SCAN force constants in VASP (64 atoms): 724 s on 16 vCPUs (AMD EPYC).", "the change in the force constants, and the supercell's stability, 4 runs: 2 s each on 4 vCPUs (AMD EPYC).", "r²SCAN force constants in VASP, 2 runs (216 atoms): 1,936 to 2,272 s each on 32 vCPUs (AMD EPYC).", "the T-matrix, and the Boltzmann equation in phono3py, 3 runs: 279 to 322 s each on 16 vCPUs (Intel Xeon).", "the scattering's phase shifts, for any resonances, 3 runs: 65 to 85 s each on 16 vCPUs (AMD EPYC).", "HSE06 relaxation in VASP (64 atoms): 519 s on 16 vCPUs (AMD EPYC).", "HSE06 force constants in VASP (64 atoms): 1,380 s on 16 vCPUs (Intel Xeon).", "PBEsol relaxation in VASP, 3 runs (64 atoms): 67 to 389 s each on 16 vCPUs (AMD EPYC, Intel Xeon).", "PBEsol force constants in VASP (64 atoms): 290 s on 16 vCPUs (AMD EPYC)."]}